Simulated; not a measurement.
{"formula": "Rb2CdBr3Cl", "space_group": "Immm", "property": "effective masses", "method": {"name": "r²SCAN+rVV10 without spin–orbit coupling or phonons, as the bare bands' conductivity masses, averaged over each edge's carriers at 300 K", "program": "The DFT code and BoltzTraP2 26.3.1", "known_error": "In our tests against HSE06 with spin–orbit coupling, r²SCAN's mean masses were 8% off for the electrons of 12 semiconductors and 13% off for the holes of nine, which were mostly too light."}, "notes": ["A carrier's mass is the harmonic mean over directions.", "The distance to the next band is the least at one k-point, among the states within 0.1 eV of the edge.", "Coordinates of k are in the reciprocal axes of the conventional cell.", "The remaining notes are on the crystal's structure and ground state.", "The gap of a halide in r²SCAN+rVV10 is typically 25 to 35% too narrow, by our tests."], "values": {"electron_mass_mₑ": 0.46, "electron_masses_by_direction_mₑ": {"along b": 0.37, "along a": 0.41, "along c": 0.77}, "electron_density_of_states_mass_mₑ": 0.47, "effective_density_of_conduction_states_at_300_K_per_cm3": 8.1e+18, "conduction_bottom_at": "Γ", "distance_to_the_next_conduction_band_eV": 2.11, "hole_mass_mₑ": 2.4, "hole_masses_by_direction_mₑ": {"along b": 0.92, "along c": 6.6, "along a": 34}, "hole_density_of_states_mass_mₑ": 8.8, "effective_density_of_valence_states_at_300_K_per_cm3": 6.6e+20, "valence_top_at": "zone-boundary point k = (0, 0.5, 0.5)", "distance_to_the_next_valence_band_eV": 0.01}, "structure": {"cell": {"a": 5.217, "b": 5.42, "c": 16.896}, "sites": [["Rb", "4i", 0, 0, 0.3622], ["Cd", "2a", 0, 0, 0], ["Br", "2d", 0.5, 0, 0.5], ["Br", "4i", 0, 0, 0.1625], ["Cl", "2b", 0, 0.5, 0.5]], "relaxed_in": "r²SCAN+rVV10", "starting_structure": "a calculated one from the Alexandria database"}, "ground_state": {"method": "r²SCAN+rVV10", "program": "dft", "energy_above_hull_meV_per_atom": 17, "magnetic_order": "none"}, "run_times": {"this_property": ["r²SCAN+rVV10 single point with band energies, 2 runs (7 atoms, 36 k-points): 9 s (bands at 48 k-points) and 12 s (bands at 55 k-points) on 4 vCPUs (Intel Xeon).", "r²SCAN+rVV10 single point with band energies, 4 runs (7 atoms, 36 k-points): from 7 s to 11 s (both of those: bands at 320 k-points) on 16 vCPUs, summing to 36 s.", "BoltzTraP2, band interpolation and Boltzmann transport (7 atoms, 6 bands, 601 irreducible k-points): 23 s on 4 vCPUs (AMD EPYC).", "Together these used 13 vCPU-minutes."]}}